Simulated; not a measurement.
{"formula": "LaGaN", "space_group": "Cmcm", "property": "relaxed structure and formation energy", "method": {"name": "r²SCAN", "program": "dft", "known_error": "On compounds other than oxides and halides in our tests, it missed measured formation enthalpies by 0.06 eV per atom and volumes by 1.6% on average. Its competing phases and elements may have used any of our builds. Put on one zero, their energies agreed within 0.13 meV per atom in nine of ten, but about one magnetic run in fifty ended in another state."}, "notes": ["The hull is built from a list of measured and predicted phases of these elements, in the same method. Most of those were relaxed by a learned potential and then loosely by DFT, which in a few left the potential's cell as it was.", "The states at the Fermi level are averaged over about 0.1 eV.", "The formation energy is relative to double hcp La, α-Ga and N₂ molecules."], "structure": {"cell": {"a": 3.723, "b": 14.43, "c": 4.079}, "sites": [["La", "4c", 0, 0.1606, 0.25], ["Ga", "4c", 0, 0.4587, 0.25], ["N", "4c", 0, 0.326, 0.25]], "relaxed_in": "r²SCAN", "before_relaxation": {"source": "a calculated one from the Alexandria database", "space_group": "P2_1/m", "cell": {"a": 3.762, "b": 4.026, "c": 7.447, "beta": 101.02}, "sites": [["La", "2e", 0.1863, 0.25, 0.3248], ["Ga", "2e", 0.3717, 0.25, 0.9179], ["N", "2e", 0.3215, 0.25, 0.6523]]}}, "values": {"formation_energy_eV_per_atom": -1.105, "energy_above_hull_meV_per_atom": 76, "cohesive_energy_eV_per_atom": 4.96, "band_gap_eV": 0.0, "states_at_fermi_level_per_eV_per_atom": 0.23, "unenhanced_sommerfeld_coefficient_mJ_per_K2_per_mol_of_atoms": 0.53, "density_g_per_cm3": 6.75, "volume_Å3_per_atom": 18.26, "magnetic_order": "none", "dimensions_of_bonding": 3, "is_polar": false, "nearest_neighbours_Å": {"Ga–N": 1.92, "La–N": 2.39}, "neighbours": {"La": "5 N (1 at 2.39 and 4 at 2.77 Å), 6 Ga (4 at 3.25 and 2 at 3.46 Å) and 6 La (2 at 3.72 and 4 at 3.78 Å)", "Ga": "1 N at 1.92 Å, 2 Ga at 2.36 Å and 4 La at 3.25 Å", "N": "1 Ga at 1.92 Å and 5 La (1 at 2.39 and 4 at 2.77 Å) [NGaLa₅ octahedron, uneven bonds, angles 85 to 95°]"}, "lowest_mixture_of_other_formulas": [{"formula": "La2GaN3", "space_group": "C2/c", "share_of_atoms": 0.545, "formation_energy_eV_per_atom": -1.264, "structure_is_from": "the Materials Project"}, {"formula": "La3Ga8", "space_group": "Immm", "share_of_atoms": 0.333, "formation_energy_eV_per_atom": -0.727, "structure_is_from": "Alexandria"}, {"formula": "LaN", "space_group": "I4mm", "share_of_atoms": 0.121, "formation_energy_eV_per_atom": -1.531, "structure_is_from": "our own calculations"}], "energy_above_that_mixture_meV_per_atom": 13}, "notes_on_the_results": {"notes": ["DFT reaches this structure both by itself and after a learned potential has taken the relaxation's first steps. No distortion of lower symmetry was looked for, except any that an order of spins or orbitals brings, so the crystal may be unstable against one.", "The crystal's relaxation began in space group P2_1/m with 6 atoms in the primitive cell, and ended within 0.03 Å of the higher symmetry of space group Cmcm.", "Through its 5 N, La shares edges with 8 La, and corners with 4 La (La–N–La 172°). That count leaves out Ga.", "The crystal lies 76 meV per atom above another structure of this formula, one built by analogy with a form of AcGaN, in space group R-3m. That structure has a formation energy of −1.180 eV per atom and 19.3 Å³ per atom, and is listed with 6 atoms in its primitive cell. On its own mesh of k-points, that structure's gap is zero in r²SCAN.", "The LaN in the mixture lies 12 meV per atom below a measured form, which is in space group Fm-3m (COD 1537959).", "No lower state came from starting with parallel spins."]}, "run_times": {"relaxation_and_ground_state": ["The learned potential PET-MAD, first guess at the structure, which DFT may not use (6 atoms): 13 s on 4 vCPUs (Intel Xeon).", "r²SCAN single point, 4 runs (6 atoms): from 5 s (90 k-points, spin-polarised) to 15 s (300 k-points, spin-polarised, light settings) on 4 vCPUs, summing to 31 s.", "r²SCAN single point (6 atoms, 300 k-points, spin-polarised, light settings): 7 s on 16 vCPUs (AMD EPYC).", "r²SCAN relaxation, 3 runs (6 atoms): from 8 s (140 k-points, 6 steps) to 44 s (320 k-points, 8 steps) on 4 vCPUs, summing to 81 s.", "r²SCAN relaxation (6 atoms, 320 k-points, 8 steps): 13 s on 16 vCPUs (AMD EPYC).", "r²SCAN relaxation (6 atoms, 780 k-points, 7 steps): 4 s on one H100 GPU.", "r²SCAN single point with band energies (6 atoms, 432 k-points, bands at 569 k-points): 20 s on 4 vCPUs (Intel Xeon 6975P-C).", "Together these used 15 vCPU-minutes and 4 s of an H100."]}}